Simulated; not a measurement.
{"material": "amorphous Ti₅₂La₄₈ oxide", "family": "optical oxide films and glasses", "design": {"base": "Ti", "second": "La", "second_percent": 48, "third": null, "third_percent": 0, "fourth": null, "fourth_percent": 0}, "nominal_atomic_percent": {"La": 17.39, "O": 63.77, "Ti": 18.84}, "method": "One cell of this glass, which learned potentials quenched from the melt and DFT then relaxed. One cell's values scatter about the glass's. Springs kept the hot anions from pairing. So fast a quench leaves more disorder than a real glass has, and the composition may really crystallise or unmix. VASP then calculated the cells in r²SCAN+rVV10 at one k-point, without spin. A cell counts as relaxed if no force is over 0.15 eV/Å. A learned potential proposes how the ions follow a strain or a field, and directions in which it slides are pinned. That can leave one cell's modulus a fifth too high. The moduli are Voigt's averages, an upper bound. Neighbours are counted within 1.32 times the cation's usual distance to its three nearest anions, and their means are over the cations. The mean bond length averages each kind of bond's median. The formation energy is from the elements' crystals and molecules, whose runs had their own cutoff and k-meshes, with no correction. The electrons' responses are plain r²SCAN's. The spectrum is of independent electrons on a finer mesh, with the empty bands raised by HSE06's shift. Tauc's line is fitted where α is 30,000 to 200,000 per cm, and no gap is given where it ends well below the cells' lowest transitions. The index is at 633 nm, from ε∞ in a finite field, with that spectrum's dispersion.", "check_against_measurements": {"summary": "Against measurements on dense films and bulk glasses of oxides and oxynitrides, this method's mean error, and its root-mean-square error in a change, were: density 1% low and 5% (45 cases); Young's modulus 18% low and 21% (29 cases); index 1% high and 3% (34 cases); dielectric constant κ 3% low and 37% (76 cases); Tauc gap 13% low and 23% (31 cases, and 1 with no value). Over amorphous materials of all sorts, they were 1% high and 2% for 50 bond lengths, and 1% high and 13% for 53 coordination numbers. No formation energy or thermal conductivity was compared.", "properties": {"density": {"bar": "met", "least_change_taken_as_resolved": "12%"}, "Young's modulus": {"bar": "missed, with an error in a change of 21% (23% among films), against a bar of 11% and 64% for predicting no change", "least_change_taken_as_resolved": "26%"}, "refractive index": {"bar": "missed, with an error in a change of 4.1% among films, against a bar of 3.5% and 19% for predicting no change", "least_change_taken_as_resolved": "7%"}, "dielectric constant κ": {"bar": "missed, with an error in a change of 37% (45% among films), against a bar of 15% and 90% for predicting no change", "least_change_taken_as_resolved": "57%"}, "Tauc gap": {"bar": "missed, with an error in a change of 23%, against a bar of 9% and 39% for predicting no change", "least_change_taken_as_resolved": "26%"}, "mean bond length": {"bar": "missed, with an error in a change of 2.7% among films, against a bar of 2% and 22% for predicting no change", "least_change_taken_as_resolved": "4%"}, "mean coordination number": {"bar": "missed, with an error in a change of 13% (15% among films), against a bar of 10% and 69% for predicting no change", "least_change_taken_as_resolved": "17%"}}}, "known_limit": "In the comparison with measurements, five of nine films with much La or Zr had a calculated κ of 1.6 to 1.8 times the measured one, though two of LaLuO₃ had a third too little. So a rise in κ that comes from adding either may not be real.", "atoms_in_the_cell": {"La": 18, "O": 65, "Ti": 19}, "density_g_per_cm3": 5.288, "youngs_modulus_gpa": 93.343, "mean_coordination": 6.486, "mean_bond_length_angstrom": 2.272, "formation_energy_ev_per_atom": -3.588, "static_dielectric_constant": 26.068, "refractive_index": 2.18, "tauc_gap_ev": 4.463, "bulk_modulus_gpa": 89.284, "shear_modulus_gpa": 35.204, "electronic_dielectric_constant": 4.549, "hse06_gap_between_levels_at_gamma_ev": 4.477, "failures": [], "structure_from_the_learned_potential": {"cubic_cell_side_angstrom": 11.217, "positions_angstrom": {"La": [[5.239, 6.539, 2.33], [1.497, 3.204, 6.294], [5.197, 3.232, 0.062], [6.025, 9.062, 6.38], [10.516, 10.581, 1.178], [4.794, 4.128, 7.687], [10.357, 8.387, 7.504], [8.427, 5.067, 9.078], [1.415, 5.265, 9.299], [10.224, 1.156, 8.853], [2.951, 6.671, 5.554], [4.933, 10.815, 9.841], [10.618, 3.686, 0.937], [8.766, 7.405, 3.212], [1.935, 10.593, 6.557], [2.409, 1.094, 3.067], [8.044, 2.836, 5.384], [6.326, 10.956, 2.571]], "O": [[0.826, 2.798, 8.612], [6.087, 2.39, 6.605], [3.313, 3.648, 9.457], [8.912, 7.434, 9.335], [10.214, 7.239, 5.236], [10.797, 5.642, 7.537], [6.888, 7.424, 4.722], [3.24, 1.479, 7.36], [10.632, 9.995, 5.645], [1.563, 9.276, 0.446], [8.421, 2.956, 8.134], [10.424, 5.808, 2.669], [5.905, 7.218, 0.012], [5.928, 4.172, 2.35], [9.293, 3.16, 2.872], [8.253, 5.388, 6.589], [0.764, 7.511, 9.891], [5.438, 8.533, 8.749], [5.38, 6.525, 6.693], [7.884, 0.715, 9.662], [8.42, 0.224, 1.541], [0.278, 10.434, 8.139], [3.154, 5.38, 3.277], [8.523, 0.791, 6.882], [1.019, 0.55, 10.341], [4.001, 5.153, 0.735], [7.855, 5.015, 4.074], [5.425, 4.565, 5.006], [3.897, 10.557, 2.482], [10.291, 5.516, 10.549], [1.654, 3.374, 0.174], [10.489, 9.504, 10.262], [1.414, 8.337, 6.228], [0.871, 5.386, 5.074], [4.231, 10.74, 5.598], [1.545, 7.564, 3.557], [6.672, 9.894, 11.138], [1.052, 3.892, 2.762], [9.877, 1.704, 11.057], [1.726, 10.061, 3.995], [2.778, 9.998, 8.941], [3.282, 6.931, 9.999], [9.394, 0.976, 4.418], [3.696, 2.338, 4.914], [6.805, 8.534, 2.185], [7.307, 10.384, 4.698], [1.48, 6.083, 1.115], [5.865, 2.454, 9.195], [10.413, 9.137, 3.101], [0.921, 1.491, 4.907], [0.17, 1.329, 2.326], [10.345, 3.541, 5.461], [8.35, 9.28, 6.836], [6.202, 1.952, 3.847], [5.986, 5.423, 9.229], [7.759, 5.925, 1.557], [3.522, 7.956, 1.527], [2.67, 5.062, 7.221], [3.584, 1.319, 10.738], [9.173, 8.177, 0.828], [4.227, 8.221, 4.149], [7.858, 3.335, 0.503], [3.741, 2.859, 2.215], [6.159, 1.209, 0.675], [5.794, 0.103, 7.668]], "Ti": [[7.285, 8.383, 0.455], [10.62, 2.087, 3.824], [5.101, 7.024, 9.616], [2.724, 4.417, 1.732], [7.982, 1.413, 0.218], [10.168, 7.539, 10.588], [3.086, 9.015, 3.041], [1.196, 10.033, 9.834], [4.658, 1.098, 6.342], [2.228, 7.554, 0.253], [0.858, 5.755, 3.201], [4.96, 3.209, 3.791], [2.219, 2.238, 10.04], [8.815, 10.684, 5.669], [7.075, 1.584, 8.206], [0.325, 8.808, 4.447], [6.738, 5.88, 5.555], [7.755, 4.321, 2.284], [10.26, 5.447, 5.863]]}}, "structure_relaxed_by_dft": {"cubic_cell_side_angstrom": 11.18, "positions_angstrom": {"La": [[5.243, 6.512, 2.359], [1.466, 3.207, 6.246], [5.214, 3.272, 0.045], [5.995, 9.046, 6.324], [10.49, 10.536, 1.139], [4.747, 4.073, 7.679], [10.359, 8.358, 7.499], [8.375, 5.014, 9.124], [1.403, 5.218, 9.28], [10.194, 1.125, 8.819], [2.91, 6.628, 5.532], [4.986, 10.907, 9.711], [10.584, 3.622, 0.941], [8.706, 7.434, 3.23], [1.984, 10.622, 6.509], [2.411, 1.087, 3.037], [7.989, 2.84, 5.256], [6.265, 10.939, 2.568]], "O": [[0.854, 2.716, 8.583], [6.154, 2.479, 6.631], [3.304, 3.626, 9.453], [8.898, 7.369, 9.283], [10.157, 7.198, 5.242], [10.758, 5.606, 7.523], [6.841, 7.39, 4.725], [3.383, 1.513, 7.22], [10.609, 9.964, 5.624], [1.557, 9.228, 0.435], [8.467, 2.907, 8.23], [10.317, 5.767, 2.638], [5.872, 7.228, 11.167], [5.994, 4.062, 2.402], [9.215, 3.107, 2.853], [8.206, 5.292, 6.596], [0.77, 7.425, 9.897], [5.467, 8.543, 8.704], [5.367, 6.487, 6.747], [7.824, 0.644, 9.644], [8.379, 0.178, 1.502], [0.329, 10.422, 8.102], [3.249, 5.275, 3.314], [8.529, 0.822, 6.837], [1.022, 0.533, 10.36], [4.002, 5.172, 0.752], [7.882, 5.031, 4.062], [5.433, 4.565, 4.991], [3.878, 10.511, 2.446], [10.24, 5.49, 10.575], [1.646, 3.378, 0.186], [10.489, 9.436, 10.166], [1.453, 8.339, 6.196], [0.841, 5.358, 5.048], [4.218, 10.746, 5.456], [1.542, 7.51, 3.545], [6.487, 9.921, 0.013], [1.038, 3.881, 2.77], [9.853, 1.655, 11.032], [1.719, 10.031, 3.945], [2.823, 10.032, 8.879], [3.293, 6.935, 9.95], [9.334, 0.949, 4.368], [3.491, 2.513, 4.872], [6.738, 8.536, 2.213], [7.318, 10.3, 4.65], [1.485, 6.043, 1.168], [5.811, 2.319, 9.176], [10.389, 9.103, 3.08], [0.896, 1.425, 4.9], [0.183, 1.311, 2.307], [10.292, 3.5, 5.415], [8.333, 9.261, 6.836], [5.851, 1.802, 4.082], [5.954, 5.343, 9.259], [7.648, 5.99, 1.566], [3.511, 7.905, 1.533], [2.636, 5.036, 7.213], [3.583, 1.319, 10.741], [9.099, 8.206, 0.802], [4.217, 8.18, 4.156], [7.893, 3.4, 0.432], [3.725, 2.852, 2.159], [6.17, 1.302, 0.748], [5.854, 0.116, 7.466]], "Ti": [[7.195, 8.418, 0.478], [10.593, 2.039, 3.826], [5.105, 7.015, 9.537], [2.718, 4.424, 1.735], [7.96, 1.4, 0.206], [10.117, 7.491, 10.569], [3.09, 8.969, 3.026], [1.248, 10.023, 9.78], [4.769, 1.136, 6.133], [2.22, 7.513, 0.243], [0.787, 5.727, 3.175], [4.801, 3.262, 3.786], [2.21, 2.221, 10.044], [8.8, 10.632, 5.651], [7.108, 1.591, 8.144], [0.351, 8.8, 4.424], [6.702, 5.857, 5.586], [7.777, 4.358, 2.244], [10.181, 5.415, 5.861]]}}, "run_times": ["melt and quench on the learned potential PET-MAD-S 1.6 (with VASP's single points, to correct its pressure), 6 runs (97 to 102 atoms): 6,020 to 8,951 s each on 4 vCPUs (AMD EPYC).", "r²SCAN+rVV10 relaxation in VASP, 6 runs (97 to 102 atoms): 563 to 2,017 s each on 16 vCPUs (AMD EPYC, Intel Xeon).", "r²SCAN response to a field in VASP, 4 runs (97 to 102 atoms): 1,584 to 3,946 s each on 16 vCPUs (AMD EPYC, Intel Xeon).", "r²SCAN+rVV10 force constants in VASP, 4 runs (97 to 102 atoms): 1,039 to 2,282 s each on 16 vCPUs (AMD EPYC, Intel Xeon).", "r²SCAN+rVV10 elastic constants in VASP, 6 runs (97 to 102 atoms): 1,428 to 3,357 s each on 16 vCPUs (AMD EPYC, Intel Xeon).", "HSE06 levels in VASP, 4 runs (97 to 102 atoms): 513 to 667 s each on 16 vCPUs (AMD EPYC, Intel Xeon).", "r²SCAN optical spectrum in VASP, 4 runs (97 to 102 atoms): 1,009 to 3,195 s each on 16 vCPUs (AMD EPYC, Intel Xeon).", "r²SCAN response to a field in VASP (again, by damped steps, as the Born charges had missed their sum rule) (97 atoms): 1,654 s on 16 vCPUs (Intel Xeon)."]}